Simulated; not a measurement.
{"formula": "Ti3TaO8", "space_group": "P2", "property": "surface energy and band edges", "of": {"face": "(0 0 1)", "terminations": ["2 O, with Ti at 0.78 Å, Ti at 0.89 Å, 2 O at 1.66 Å, 2 O at 2.49 Å and Ti at 3.24 Å beneath it as cut", "2 O, with Ta at 0.79 Å beneath it as cut"]}, "method": {"name": "r²SCAN on a slab, with HSE06 for the band edges that are marked so", "program": "dft", "known_error": "Magnets with a gap are untested, and on ten faces of other crystals ionisation energies were on average 0.8 eV too low in r²SCAN and 0.4 eV off in HSE06, and up to 1.7 and 1.1 too low."}, "notes": ["Those differ slightly, which adds to the error of any difference between the runs, and can by itself fail a check.", "The slab was started in the crystal's magnetic order, and no other was tried at the face.", "The band edges given are the crystal's own.", "The surface stress is rough: in our test on one face of a metal, it went from 0.8 to 1.9 N/m with the mesh and the thickness.", "The cut breaks 11.7 Ti–O (1.94 to 2.05 Å) and 3.9 Ta–O (1.95 Å) bonds per nm², for the two new faces together.", "The slab's two sides differ, so its energy and stress are their means, and any pair of numbers is in the order of the terminations.", "The slab's atoms weren't shaken in DFT, so any distortion that orders the orbitals at the face may have been missed. In our tests with a U on six faces whose ions have a choice of orbitals, shaking lowered two surface energies, by 12 and 23%.", "The slab is bare and stoichiometric. A learned potential (PET-OMat) chose its cut and starting positions, from which r²SCAN relaxed it, with its middle held. A reconstruction may have been missed.", "The values leave out spin–orbit coupling.", "The remaining notes are on the crystal's structure and ground state.", "r²SCAN can choose the wrong magnetic order, or give one to a crystal that really has none."], "caution": "Some of these results are doubtful; see the notes after them.", "values": {"mean_surface_energy_J_per_m2": 1.39, "ionisation_energy_eV": [4.46, 4.27], "electron_affinity_eV": [4.22, 4.03], "ionisation_energy_hse06_eV": [5.22, 4.16], "electron_affinity_hse06_eV": [4.21, 3.16], "work_function_eV": [4.27, 4.08], "mean_tensile_surface_stress_averaged_over_directions_N_per_m": 0.6, "outer_atoms_move_out_from_slab_middle_A": [{"O": -0.08}, {"O": -0.02}]}, "structure": {"cell": {"a": 4.617, "b": 5.564, "c": 4.988, "beta": 90.76}, "sites": [["Ti", "1a", 0, 0, 0], ["Ti", "1b", 0, 0.6887, 0.5], ["Ti", "1c", 0.5, 0.526, 0], ["Ta", "1d", 0.5, 0.1855, 0.5], ["O", "2e", 0.2294, 0.9699, 0.6635], ["O", "2e", 0.2327, 0.7263, 0.1651], ["O", "2e", 0.2714, 0.2283, 0.167], ["O", "2e", 0.2755, 0.4697, 0.6683]], "relaxed_in": "r²SCAN", "starting_structure": "a guess, made by putting other elements into another crystal's structure, and relaxing or resizing it with learned potentials", "slab": {"atoms": 120, "thickness_A": 24.9, "surface_cell": {"a": 7.22, "b": 7.24, "gamma": 79.4}}}, "ground_state": {"method": "r²SCAN", "program": "dft", "energy_above_hull_meV_per_atom": 7, "magnetic_order": "antiferromagnetic"}, "notes_on_the_results": {"notes": ["The slab has next to no gap. That may be because its faces have states of their own or charge passes between them, but also because its d or f electrons have filled other orbitals than in the crystal, so all its values are doubtful.", "HSE06 was run on a mesh that is coarse for a slab with no gap, so its band edges are less sure.", "HSE06 changes the step in potential across the face by 0.6 eV, far more than usual, so its band edges are less sure.", "In r²SCAN+U (U = 1.4 eV on Ti) the crystal has a gap of 0.46 eV. Here it's relaxed and cut without the U, which our slabs keep only for closed shells, or for magnets with a clear gap. The slab's d or f electrons may still have settled in other orbitals than the crystal's, which isn't checked directly.", "Another cut of this face gives 1.43 J/m², as the mean of its two sides.", "The remaining notes are on the crystal's structure and ground state.", "In its magnetic order, a distortion strains the crystal by up to 0.3% and shifts atoms by up to 0.07 Å, which is averaged out in the structure that is given.", "In r²SCAN, a gap as narrow as this crystal's is often half the real one, or less."]}, "run_times": {"this_property": ["The learned potential PET-OMat, first guess at the structure, which DFT may not use (24 atoms): 8 s on 4 vCPUs (Intel Xeon).", "The learned potential PET-OMat, screening and relaxations of candidate slabs, 4 runs: from 1.8 min (at most 96 atoms, 1 face) to 5.5 min (at most 96 atoms, 9 faces) on 16 vCPUs, summing to 15 min.", "r²SCAN single point, 17 runs (spin-polarised): from 26 s (24 atoms, 120 k-points) to 14 min (72 atoms, 64 k-points, cell with vacuum) on 16 vCPUs (AMD EPYC), summing to 59 min.", "r²SCAN single point, 3 runs (120 atoms, 64 k-points, spin-polarised, cell with vacuum): 7.6 to 12 min each on 32 vCPUs, summing to 28 min.", "r²SCAN relaxation in a fixed cell (48 atoms, 16 k-points, spin-polarised, cell with vacuum, 13 steps): 36 min on 16 vCPUs (AMD EPYC).", "r²SCAN relaxation in a fixed cell, 10 runs (spin-polarised, cell with vacuum): from 1.8 min (48 atoms, 16 k-points, 6 steps) to 13 min (120 atoms, 25 k-points, 6 steps) on 16 vCPUs (AMD EPYC), summing to 67 min.", "r²SCAN single point, 3 runs (72 atoms, 64 k-points, spin-polarised, cell with vacuum): 58 to 87 min each on 16 vCPUs (AMD EPYC), summing to 3.6 h.", "r²SCAN single point with band energies (72 atoms, 64 k-points, bands at 20 k-points, spin-polarised, cell with vacuum): 9.3 min on 16 vCPUs (AMD EPYC).", "r²SCAN single point with band energies (120 atoms, 64 k-points, bands at 20 k-points, spin-polarised, cell with vacuum): 9.7 min on 32 vCPUs (AMD EPYC).", "HSE06 single point with band energies (24 atoms, 3×3×3 k-mesh, bands at 7 k-points, spin-polarised): 1.8 min on 16 vCPUs (AMD EPYC).", "r²SCAN single point with band energies, 2 runs (24 atoms, bands at 1 k-point, spin-polarised): 13 s (3×3×3 k-mesh) and 22 s (80 k-points) on 16 vCPUs (AMD EPYC).", "r²SCAN single point with band energies (120 atoms, 64 k-points, bands at 20 k-points, spin-polarised, cell with vacuum): 12 min on 32 vCPUs (AMD EPYC).", "r²SCAN single point, 2 runs (9 k-points, spin-polarised, cell with vacuum): 45 s (48 atoms) and 64 s (72 atoms) on 16 vCPUs (AMD EPYC).", "r²SCAN single point (120 atoms, 64 k-points, spin-polarised, cell with vacuum): 7.8 min on 32 vCPUs (AMD EPYC).", "HSE06 single point, 4 runs (9 k-points, spin-polarised, cell with vacuum): from 4.6 min (48 atoms) to 17 min (72 atoms) on 16 vCPUs (AMD EPYC), summing to 42 min.", "r²SCAN relaxation in a fixed cell (120 atoms, 25 k-points, spin-polarised, cell with vacuum, 7 steps): 11 min on 16 vCPUs (AMD EPYC).", "Together these used 154 vCPU-hours.", "These runs were for 4 cuts of its faces together."]}}